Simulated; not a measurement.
{"formula": "YRhAg2", "space_group": "I4/mmm", "property": "relaxed structure and formation energy", "method": {"name": "r²SCAN", "program": "dft", "known_error": "On alloys and other crystals with few anions or none in our tests, it missed measured formation enthalpies by 0.05 eV per atom and volumes by 1.5% on average. Its competing phases and elements may have used any of our builds. Put on one zero, their energies agreed within 0.13 meV per atom in nine of ten, but about one magnetic run in fifty ended in another state."}, "notes": ["A learned potential took the relaxation's first steps, and DFT finished it. No distortion of lower symmetry was looked for, except any that an order of spins or orbitals brings, so the crystal may be unstable against one.", "The hull is built from a list of measured and predicted phases of these elements, in the same method. Most of those were relaxed by a learned potential and then loosely by DFT, which in a few left the potential's cell as it was.", "In our tests the cohesive energies of 22 transition metals missed by 0.4 eV per atom on average, and a compound carries its elements' errors in proportion.", "The states at the Fermi level are averaged over about 0.1 eV.", "The formation energy is relative to hcp Y (ferromagnetic in r²SCAN, unlike the real metal; the moments lower that metal by about 40 meV per Y atom), fcc Rh and fcc Ag.", "Our list of phases has no other structure of this formula, so none was compared."], "structure": {"cell": {"a": 3.957, "c": 9.338}, "sites": [["Y", "2a", 0, 0, 0], ["Rh", "2b", 0, 0, 0.5], ["Ag", "4d", 0, 0.5, 0.25]], "relaxed_in": "r²SCAN", "before_relaxation": {"source": "a calculated one from the Alexandria database", "space_group": "I4/mmm", "cell": {"a": 4.006, "c": 9.358}, "sites": [["Y", "2a", 0, 0, 0], ["Rh", "2b", 0, 0, 0.5], ["Ag", "4d", 0, 0.5, 0.25]]}}, "values": {"formation_energy_eV_per_atom": -0.414, "energy_above_hull_meV_per_atom": 23, "cohesive_energy_eV_per_atom": 4.24, "band_gap_eV": 0.0, "states_at_fermi_level_per_eV_per_atom": 0.3, "unenhanced_sommerfeld_coefficient_mJ_per_K2_per_mol_of_atoms": 0.72, "density_g_per_cm3": 9.26, "volume_Å3_per_atom": 18.27, "magnetic_order": "none", "dimensions_of_bonding": 3, "is_polar": false, "nearest_neighbours_Å": {"Ag–Ag": 2.8, "Y–Rh": 2.8}, "neighbours": {"Y": "4 Rh at 2.80 Å and 8 Ag at 3.06 Å [cuboctahedron]", "Rh": "4 Y at 2.80 Å and 8 Ag at 3.06 Å [cuboctahedron]", "Ag": "4 Ag at 2.80 Å, 4 Y at 3.06 Å and 4 Rh at 3.06 Å [cuboctahedron]"}, "shortest_distances_of_other_pairs_Å": {"Y–Y": 3.96, "Rh–Rh": 3.96}, "lowest_mixture_of_other_formulas": [{"formula": "YRh", "space_group": "Pm-3m", "share_of_atoms": 0.5, "formation_energy_eV_per_atom": -0.874, "structure_is_from": "the Materials Project"}, {"formula": "Ag", "share_of_atoms": 0.5}], "energy_above_that_mixture_meV_per_atom": 23}, "notes_on_the_results": {"notes": ["No lower state came from starting with parallel spins."]}, "run_times": {"relaxation_and_ground_state": ["The learned potential PET-MAD, first guess at the structure, which DFT may not use (4 atoms): 13 s on 4 vCPUs (AMD EPYC).", "r²SCAN single point, 4 runs (4 atoms): from 5 s (512 k-points, light settings) to 9 s (512 k-points, spin-polarised, light settings) on 4 vCPUs (AMD EPYC), summing to 27 s.", "r²SCAN relaxation (4 atoms, 512 k-points, 5 steps): 12 s on 4 vCPUs (AMD EPYC).", "r²SCAN relaxation (4 atoms, 3,087 k-points, 5 steps): 10 s on 16 vCPUs (AMD EPYC).", "r²SCAN single point with band energies (4 atoms, 600 k-points, bands at 284 k-points): 13 s on 4 vCPUs (AMD EPYC).", "Together these used 7.0 vCPU-minutes."]}}